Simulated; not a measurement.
{"formula": "Mg2RhAu3", "space_group": "Pm", "property": "Bader charges", "method": {"name": "r²SCAN, with Bader's analysis of the density", "program": "our DFT code", "known_error": "In our tests on over 100 crystals, our DFT code's and VASP's mean charges of an element differed by 0.01 e in the median, and by about 0.3 e at most, in perchlorates, where our DFT code's match a calculation with all the electrons."}, "notes": ["Sites are numbered by element in the order of the structure's list, and are given only where an element's atoms differ by 0.05 e or more.", "A Bader charge is not an oxidation state: in a salt it's usually smaller, and in an alloy it also counts how the atoms share the space.", "Our own script averages the atoms' charges, and gives any maximum of the density on a bond between two like atoms of a non-metal or metalloid to those atoms.", "Electrons between the atoms, as in an electride, count as an atom's unless the density has a maximum there.", "The values leave out spin–orbit coupling."], "structure": {"cell": {"a": 4.943, "b": 4.68, "c": 4.989, "beta": 119.73}, "sites": [["Mg", "1a", 0, 0, 0], ["Mg", "1b", 0.3845, 0.5, 0.9982], ["Rh", "1a", 0.6855, 0, 0.3332], ["Au", "1a", 0.3457, 0, 0.6742], ["Au", "1b", 0.0222, 0.5, 0.3157], ["Au", "1b", 0.693, 0.5, 0.649]], "relaxed_in": "r²SCAN", "starting_structure": "a calculated one from the Open Quantum Materials Database"}, "values": {"mean_charges_e": {"Mg": 1.62, "Rh": -0.68, "Au": -0.85}, "charges_of_unlike_sites_e": {"Au1": -0.92, "Au2": -0.85, "Au3": -0.79}, "mean_basin_volumes_Å3": {"Mg": 5.6, "Rh": 20.6, "Au": 22.8}}, "ground_state": {"method": "r²SCAN", "program": "our DFT code", "energy_above_hull_meV_per_atom": 94, "magnetic_order": "none"}, "run_times": {"this_property": ["Our DFT code, r²SCAN single point with Bader charges (6 atoms, 900 k-points): 47 s on 4 vCPUs (AMD EPYC)."]}}